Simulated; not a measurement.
{"formula": "Y2MnPdO6", "space_group": "P2_1/c", "property": "a calculation that gave no result", "of": {"calculation": "magnetocrystalline anisotropy", "settings": {"functional": "r2SCAN", "self-consistent": false}}, "method": {"name": "magnetocrystalline anisotropy, for the crystal as relaxed in r²SCAN+U (U = 1.7 eV on Mn)", "program": "dft"}, "notes": ["The remaining notes are on the crystal's structure and ground state.", "r²SCAN+U can choose the wrong magnetic order, or give one to a crystal that really has none."], "caution": "The crystal's structure or ground state is in some doubt; see the notes after the results.", "structure": {"cell": {"a": 5.297, "b": 5.715, "c": 9.183, "beta": 123.89}, "sites": [["Y", "4e", 0.2756, 0.076, 0.7522], ["Mn", "2a", 0, 0, 0], ["Pd", "2d", 0.5, 0, 0.5], ["O", "4e", 0.1102, 0.0508, 0.2352], ["O", "4e", 0.2363, 0.7121, 0.0675], ["O", "4e", 0.3526, 0.1756, 0.0548]], "relaxed_in": "r²SCAN+U (U = 1.7 eV on Mn)", "starting_structure": "a calculated one from the Open Quantum Materials Database"}, "ground_state": {"method": "r²SCAN+U", "program": "dft", "energy_above_hull_meV_per_atom": 80, "magnetic_order": "ferromagnetic", "kind_of_order_is_decided_in_this_method": false}, "notes_on_the_results": {"notes": ["The anisotropy is not settled, since the spins' response to spin–orbit coupling comes out unstable. An unstable response may be the method's fault, or the calculated collinear order may be no minimum.", "The remaining notes are on the crystal's structure and ground state.", "The magnetic order is undecided, since the lowest states are too close to rank with confidence.", "The crystal has moments on Pd, which has no U, and in our tests on such compounds the gap in r²SCAN+U was typically a third of HSE06's."]}, "run_times": {"this_calculation": ["r²SCAN single point with force-theorem magnetic anisotropy, stopped by an error, 3 runs (20 atoms, 80 k-points, spin-polarised): 44 to 91 s each on 16 vCPUs (AMD EPYC), summing to 3.4 min."]}}